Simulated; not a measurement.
{"formula": "RbH2PO2", "space_group": "Pnma", "property": "point defect", "of": {"defect": "interstitial Cu"}, "method": {"name": "r²SCAN supercell at one k-point, searched from several starting structures in PBEsol, corrected for its size, and set against HSE06's band edges", "program": "VASP 6.6.1, with our DFT code for the band edges and the permittivity, and pydefect 0.10.1 for the correction", "known_error": "Twenty-nine levels of Ti to Cu, nearly all in tetrahedral semiconductors, were 0.2 eV from measured ones on average, but both in gaps of over 3.5 eV were 0.8 too high; formation energies were 0.5 eV off for Schottky and Frenkel pairs, nearly all in halides, and a like calculation of neutral oxygen vacancies was 0.8 eV off."}, "notes": ["Charges from +3 to −1 were calculated, in a supercell of 48 atoms whose images lie 9.9 Å apart. There, at one mean-value k-point, away from Γ, VASP relaxed nine defect structures with PBEsol, and then, with r²SCAN, the best at each charge that the defect held. A relaxation stops, often at its first step in the second functional, once it is predicted to gain under 4 meV more in the first or 8 meV in the second, and that gain is counted. One that runs out of steps may have up to 50 meV left. The size correction (after Kumagai and Oba) uses a static permittivity of 4.4 to 4.8 by axis.", "Each charge's spin was chosen at a k-point that splits degenerate levels, and in PBEsol unless another came close there, so a higher one may be the true one. Only its likeliest places were calculated, so a lower one may have been missed. Only the nearest neighbours are listed, so longer bonds may be left out.", "The remaining notes are on the crystal's structure and ground state.", "The gap in r²SCAN is typically 20 to 30% too narrow, by our tests."], "caution": "Some of these results are doubtful; see the notes after them.", "values": {"stable_charges": null, "transition_levels": null, "formation_energy_with_fermi_level_at_valence_band_top_eV": null, "formation_energy_with_fermi_level_in_mid_gap_eV": null}, "structure": {"cell": {"a": 7.887, "b": 6.444, "c": 7.528}, "sites": [["Rb", "4c", 0.1293, 0.25, 0.1394], ["H", "4c", -0.0177, 0.25, 0.5547], ["H", "4c", 0.2613, 0.25, 0.5509], ["P", "4c", 0.1232, 0.25, 0.6725], ["O", "8d", 0.1251, 0.0492, 0.7746]], "relaxed_in": "r²SCAN", "starting_structure": "a measured one from the Crystallography Open Database"}, "ground_state": {"method": "r²SCAN", "program": "our DFT code", "energy_above_hull_meV_per_atom": 37, "magnetic_order": "none"}, "notes_on_the_results": {"notes": ["The band edges are HSE06's, by our DFT code, 6.8 eV apart. Aligned by the mean electrostatic potential, HSE06's valence-band top lies 0.68 eV below r²SCAN's, and its conduction-band bottom 0.31 eV above r²SCAN's, whose gap is 5.79 eV with the supercell's settings. Unless it is said below, a deep level stays put while those edges move, so its depth changes by that edge's shift.", "The defect's levels aren't settled, since at a charge of +3 and −1 the whole cell rearranged. Started from the same rearrangement, the perfect supercell gains nothing that matters in PBEsol, so the rearrangement is the defect's own, and reaches too far for this cell.", "The study goes on without counting those runs of the defect, so none of the numbers below is settled. That leaves no calculated state at a charge of +3 and −1, though one there may be stable. It may lie far lower, so any formation energy below may be far too high, and any charge beyond those that were calculated is a guess. As the Fermi level rises through the gap, the defect's charge goes from +2 to +1, then 0. (+2/+1) lies 0.71 eV above the valence-band top and 6.07 eV below the conduction-band bottom. (+1/0) lies 5.03 eV above the valence-band top and 1.75 eV below the conduction-band bottom.", "At a charge of +1, it has 1 H at 1.67 Å and 3 O at 1.96 to 2.29 Å. At a charge of 0, with one unpaired electron and 61% of the atoms' spin on one Cu and one P, it has 1 H at 1.71 Å and 2 O at 2.13 Å, and one H atom has moved 1.1 Å away from it. At a charge of +2, with one unpaired electron and 68% of the atoms' spin on one Cu, it has 3 O at 1.84 to 1.90 Å, and 3 H atoms have moved 1.0 to 1.2 Å away from it.", "Formation energy, not settled: 2.60 eV with the Fermi level in mid-gap (−1.51 eV at the valence-band top and 4.24 eV at the conduction-band bottom), with a chemical potential, counted from the element at 0 K, of −0.43 eV for Cu, in equilibrium with solid PH₃ from our own calculations, solid Rb₂HPO₃ (structure by analogy), solid RbH₂PO₄ from the Materials Project, solid Cu₂P₇ from the Materials Project and solid RbPO₃ from the Materials Project. By these energies the crystal can't form from H₂ and O₂ at 1000 K and 1 bar (−0.71 eV for H and −1.10 eV for O), so, of the growths that its competing phases allow, the one that needs the least of those gases is taken, whether or not it is the best. Where the energy is below zero, the defect would form until it had moved the Fermi level. These energies put the crystal 37 meV per atom above its competing phases of other formulas, so it is taken as level with them, which narrows the chemical potentials' range or fixes them.", "At a charge of 0 the defect can capture a hole from the valence-band top, which frees 5.03 eV. Its luminescence isn't settled, since its levels aren't, so these numbers are only for information. The atoms then move, by 6.9 amu^½ Å in mass-weighted distance, and give 1.44 eV to phonons, so the emission peaks at 3.59 eV. Of that relaxation, 0.45 eV is the correction for the cell's size, mostly for the ions' polarisation beyond it. The motion and its forces are only those within the cell. By the forces that set off that motion, the phonons' mean energy is 64 meV, and so the Huang–Rhys factor is 23. That makes the band 0.71 eV wide at half its height in the cold, and 0.78 eV at 300 K. The two states' parabolas cross 2.2 eV up, which is the classical barrier to capture without light. Any error in HSE06's gap passes into these energies.", "At a charge of +3, +1 and −1 at least one starting structure didn't settle, or rearranged the whole cell, and is left out. Where Cu has a partly filled d or f shell, its levels are less sure, since r²SCAN misplaces such a shell.", "These further numbers aren't settled. States at a charge of +3 and −1 aren't counted, since the whole cell rearranged. If they are counted, then by r²SCAN's own states, at +3, +2, +1, 0 and −1, (+3/+1) lies 1.14 eV above the valence-band top, and (+1/−1) lies 1.91 eV below the conduction-band bottom."]}, "run_times": {"this_property": ["Our DFT code, r²SCAN single point (24 atoms, 36 k-points): 13 s on 4 vCPUs (Intel Xeon).", "Our DFT code, HSE06 single point with band energies (24 atoms, 3×3×3 k-mesh, bands at 5 k-points): 2.6 min on 16 vCPUs (Intel Xeon).", "Our DFT code, r²SCAN single point with band energies (24 atoms, 54 k-points, bands at 4 k-points): 18 s on 4 vCPUs (Intel Xeon).", "Our DFT code, r²SCAN DFPT Γ-point phonons, permittivity and Born charges with their ground state (24 atoms, 36 k-points, further k-points of its own for the field's response): 31 s on 16 vCPUs (AMD EPYC).", "pydefect, finite-size charge corrections, 16 runs: 2 to 3 s each on 4 vCPUs, summing to 39 s.", "Its runs, timed or not, include those on the perfect crystal, and any on an element, but not those behind its hull of competing phases."]}}